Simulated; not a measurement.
{"material": "monolayer TiS₃ on Sc(10-10)", "family": "contacts to monolayer semiconductors", "design": {"channel": "TiS3", "contact": "Sc", "face": "(10-10)"}, "system": "monolayer TiS₃ on Sc(10-10)", "channel": "TiS₃", "contact": "Sc", "contact_structure": "hcp", "contact_face": "(10-10)", "method": "One unstrained sheet on a slab of the contact, relaxed in r²SCAN+rVV10 by our DFT code, with 0.1 eV of Gaussian smearing, from a structure that the learned potential PET-MAD had chosen and relaxed. The Fermi level and the electrostatic potential are from r²SCAN+rVV10 single points in our DFT code. The work of separation is from r²SCAN+rVV10 single points on the whole and its two parts, in our DFT code. The free sheet's HSE06 band edges, from our DFT code, with corrections for spin–orbit coupling and the k-mesh from r²SCAN+rVV10 in VASP 6.6.1 (our patched build), are placed by the electrostatic potential at the sheet's innermost atoms. The values are the cells' weighted mean.", "check_against_measurements": {"summary": "Against published spectra of 18 monolayers on clean conductors (such as those of Bruix et al.), hole barriers were 0.20 eV off (root mean square, and 0.64 at worst), and the change from one channel to another 0.13 eV off, while three monolayer transistors' electron barriers (Xing et al. and Liu et al.) were 0.16 to 0.63 eV under the calculated ones. The change from one contact to another is much less sure: in those spectra it was 0.23 eV off, no better than predicting no change (0.20), and in devices, mostly of thicker flakes that were calculated as one sheet, it was 0.34 eV off against 0.42, a gain that rests on one laboratory's series, with only 5 of 14 large calculated changes measured at half their size or more. One more measured contact gave no result, as its relaxation didn't settle. A later comparison, with one spectrum each of MoSSe, WSSe, PtTe₂, phosphorene, arsenene and PbI₂ (such as that of Sakano et al.), was worse: their hole barriers were 0.38 eV off (0.73 for phosphorene), and a change of channel 0.41 eV, against 0.73 for predicting none. Beyond those, only the dichalcogenides of Mo and W, PtSe₂, InSe and GaSe were compared. The other properties, the metallic compounds and most of the other contacts weren't.", "properties": {"electron barrier": {"bar": "missed, with an error of 0.23 eV in a change of contact in spectra, against 0.20 for predicting no change, though it met the bar in devices and, over all the spectra, for a change of channel", "least_change_taken_as_resolved": "0.45 eV"}, "hole barrier": {"bar": "missed, with an error of 0.23 eV in a change of contact in spectra, against 0.20 for predicting no change, though it met the bar in devices and, over all the spectra, for a change of channel", "least_change_taken_as_resolved": "0.45 eV"}}, "failed": {"a barrier's change between two contacts, against spectra": "an error in a change of 0.23 eV, against a bar of 0.40 and 0.20 for predicting no change, though it beat that against devices"}}, "limits": "This is an ideal, clean and static contact to an undoped sheet, unlike a metal that is evaporated straight onto one. The free sheet's edges are moved rigidly, which leaves out the contact's screening of the gap and the mixing of their states. Barriers read from transistors can be far lower. Only pure Fe, Co and Ni have spin, and no charge density wave is looked for, though a contact's free top layer can relax into one. The sheet can shift one thin slab's work function by up to about 0.3 eV.", "caution": "Some of these results are doubtful; see the notes after them.", "definitions": "The electron barrier is the sheet's conduction edge less the Fermi level, and the hole barrier the Fermi level less its valence edge. The spacing is between the two facing planes of atoms. The work of separation parts the two without letting either relax.", "free_sheet": {"structure": "ZrSe₃ type", "lattice_A": [3.401, 5.006], "ionisation_energy_eV": 5.817, "electron_affinity_eV": 4.702}, "values": {"electron_barrier_eV": 0.061, "hole_barrier_eV": 1.054, "work_function_of_slab_underside_eV": 3.722, "vacuum_level_change_on_adding_sheet_eV": 1.149, "rigid_work_of_separation_J_per_m2": 4.445, "spacing_between_outer_planes_A": 1.485}, "cells": [{"contact_thickness": "6 planes", "contact_strains": [0.0246, -0.0318], "area_A2": 34.05, "weight": 0.5, "values": {"electron_barrier_eV": 0.056, "hole_barrier_eV": 1.059, "work_function_of_slab_underside_eV": 3.748, "vacuum_level_change_on_adding_sheet_eV": 1.121, "rigid_work_of_separation_J_per_m2": 4.438, "spacing_between_outer_planes_A": 1.484}, "largest_force_eV_per_A": 0.004, "structure_from_learned_potential": {"cell_A": [[3.401, 5.006, 0.0], [-3.401, 5.006, 0.0], [0.0, 0.0, 27.751]], "symbols": ["Ti", "Ti", "S", "S", "S", "S", "S", "S", "Ti", "Ti", "S", "S", "S", "S", "S", "S", "Sc", "Sc", "Sc", "Sc", "Sc", "Sc", "Sc", "Sc", "Sc", "Sc", "Sc", "Sc"], "positions_A": [[0.0, 0.012, 19.264], [1.701, 2.51, 16.583], [-0.002, 1.243, 15.026], [1.698, 1.03, 20.747], [-0.001, 3.768, 15.026], [1.701, 3.999, 20.751], [0.001, 2.512, 18.33], [1.701, 0.012, 17.485], [0.0, 5.018, 19.264], [1.701, 7.516, 16.583], [-0.002, 6.249, 15.026], [1.698, 6.036, 20.747], [-0.001, 8.774, 15.026], [1.701, 9.005, 20.751], [0.001, 7.518, 18.33], [1.701, 5.018, 17.485], [0.0, 5.006, 12.668], [0.0, 0.0, 12.668], [-1.702, 7.512, 13.534], [-1.702, 2.506, 13.534], [1.7, 5.006, 9.798], [-1.7, 5.006, 9.798], [0.0, 7.509, 10.719], [0.0, 2.503, 10.719], [-3.401, 5.006, 7.0], [0.0, 5.006, 7.0], [-1.7, 2.503, 8.002], [-1.7, 7.509, 8.002]]}, "structure_after_dft": {"cell_A": [[3.401, 5.006, 0.0], [-3.401, 5.006, 0.0], [0.0, 0.0, 27.751]], "symbols": ["Ti", "Ti", "S", "S", "S", "S", "S", "S", "Ti", "Ti", "S", "S", "S", "S", "S", "S", "Sc", "Sc", "Sc", "Sc", "Sc", "Sc", "Sc", "Sc", "Sc", "Sc", "Sc", "Sc"], "positions_A": [[0.0, 0.005, 19.255], [1.7, 2.505, 16.604], [-0.0, 1.256, 15.025], [1.7, 1.024, 20.75], [0.0, 3.755, 15.025], [1.701, 3.992, 20.75], [0.0, 2.507, 18.337], [1.701, 0.004, 17.478], [0.0, 5.011, 19.255], [1.7, 7.511, 16.604], [-0.0, 6.262, 15.025], [1.7, 6.03, 20.75], [0.0, 8.761, 15.025], [1.701, 8.998, 20.75], [0.0, 7.513, 18.337], [1.701, 5.01, 17.478], [-0.0, 5.008, 12.681], [-0.0, 0.002, 12.681], [-1.7, 7.511, 13.542], [-1.7, 2.505, 13.542], [1.7, 5.006, 9.799], [-1.7, 5.006, 9.799], [0.0, 7.509, 10.692], [0.0, 2.503, 10.692], [-3.401, 5.006, 7.017], [0.0, 5.006, 7.017], [-1.7, 2.503, 7.989], [-1.7, 7.509, 7.989]]}}, {"contact_thickness": "8 planes", "contact_strains": [0.0246, -0.0318], "area_A2": 34.05, "weight": 0.5, "values": {"electron_barrier_eV": 0.067, "hole_barrier_eV": 1.048, "work_function_of_slab_underside_eV": 3.696, "vacuum_level_change_on_adding_sheet_eV": 1.178, "rigid_work_of_separation_J_per_m2": 4.451, "spacing_between_outer_planes_A": 1.485}, "largest_force_eV_per_A": 0.005, "structure_from_learned_potential": {"cell_A": [[3.401, 5.006, 0.0], [-3.401, 5.006, 0.0], [0.0, 0.0, 30.634]], "symbols": ["Ti", "Ti", "S", "S", "S", "S", "S", "S", "Ti", "Ti", "S", "S", "S", "S", "S", "S", "Sc", "Sc", "Sc", "Sc", "Sc", "Sc", "Sc", "Sc", "Sc", "Sc", "Sc", "Sc", "Sc", "Sc", "Sc", "Sc"], "positions_A": [[-1.706, 7.516, 22.148], [-0.002, 10.018, 19.468], [-1.703, 8.751, 17.909], [-0.008, 8.532, 23.632], [-1.703, 11.276, 17.909], [-0.005, 11.501, 23.634], [-1.703, 10.02, 21.214], [-0.004, 7.52, 20.369], [-1.706, 12.522, 22.148], [-0.002, 15.024, 19.468], [-1.703, 13.757, 17.909], [-0.008, 13.538, 23.632], [-1.703, 16.282, 17.909], [-0.005, 16.507, 23.634], [-1.703, 15.026, 21.214], [-0.004, 12.526, 20.369], [-0.003, 5.007, 16.412], [-0.003, 0.001, 16.412], [-1.701, 7.508, 15.553], [-1.701, 2.502, 15.553], [1.7, 5.006, 13.621], [-1.7, 5.006, 13.621], [0.0, 7.509, 12.741], [0.0, 2.503, 12.741], [-3.401, 5.006, 10.758], [0.0, 5.006, 10.758], [-1.7, 2.503, 9.785], [-1.7, 7.509, 9.785], [-1.7, 5.006, 8.026], [1.7, 5.006, 8.026], [0.0, 2.503, 7.0], [0.0, 7.509, 7.0]]}, "structure_after_dft": {"cell_A": [[3.401, 5.006, 0.0], [-3.401, 5.006, 0.0], [0.0, 0.0, 30.634]], "symbols": ["Ti", "Ti", "S", "S", "S", "S", "S", "S", "Ti", "Ti", "S", "S", "S", "S", "S", "S", "Sc", "Sc", "Sc", "Sc", "Sc", "Sc", "Sc", "Sc", "Sc", "Sc", "Sc", "Sc", "Sc", "Sc", "Sc", "Sc"], "positions_A": [[-1.702, 7.512, 22.136], [-0.002, 10.014, 19.485], [-1.702, 8.763, 17.906], [-0.002, 8.531, 23.63], [-1.702, 11.264, 17.906], [-0.002, 11.499, 23.63], [-1.702, 10.015, 21.218], [-0.002, 7.512, 20.358], [-1.702, 12.518, 22.136], [-0.002, 15.02, 19.485], [-1.702, 13.769, 17.906], [-0.002, 13.537, 23.63], [-1.702, 16.27, 17.906], [-0.002, 16.505, 23.63], [-1.702, 15.021, 21.218], [-0.002, 12.517, 20.358], [-0.001, 5.008, 16.42], [-0.001, 0.002, 16.42], [-1.702, 7.51, 15.561], [-1.702, 2.504, 15.561], [1.7, 5.006, 13.587], [-1.7, 5.006, 13.587], [0.0, 7.509, 12.768], [0.0, 2.503, 12.768], [-3.401, 5.006, 10.737], [0.0, 5.006, 10.737], [-1.7, 2.503, 9.783], [-1.7, 7.509, 9.783], [-1.7, 5.006, 8.025], [1.7, 5.006, 8.025], [0.0, 2.503, 7.029], [0.0, 7.509, 7.029]]}}], "notes_on_the_results": {"notes": ["in the first cell, two of the slab's planes that were built 0.96 Å apart have changed places, and lie 0.97 Å apart", "in the slab's own method the sheet's conduction edge lies at −0.31 eV from the Fermi level, so with 0.1 eV of smearing electrons enter that band and hold the Fermi level there; the electron barrier uses HSE06's edge with its spin–orbit shift, which lies at +0.37 eV from that one", "a bond in the sheet has changed by over 10%, so the barriers only say where the free sheet's edges would lie"]}, "run_times": ["starting structure from the learned potential PET-MAD, 2 runs (28 to 32 atoms): 30 to 40 s each on 16 vCPUs (AMD EPYC).", "r²SCAN+rVV10 relaxation in our DFT code, 2 runs (28 to 32 atoms): 109 s each on 16 vCPUs (AMD EPYC, Intel Xeon).", "r²SCAN+rVV10 single point in our DFT code, 2 runs (28 to 32 atoms): 83 to 105 s each on 16 vCPUs (AMD EPYC).", "r²SCAN+rVV10 single points on the whole and its two parts in our DFT code, 2 runs (28 to 32 atoms): 56 to 93 s each on 16 vCPUs (AMD EPYC)."]}